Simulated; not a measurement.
{"material": "amorphous Al₆₆La₃₄ oxide", "family": "amorphous high-κ oxides", "design": {"base": "Al", "second": "La", "second_percent": 34, "third": null, "third_percent": 0, "fourth": null, "fourth_percent": 0, "nitrogen": 0}, "nominal_atomic_percent": {"Al": 26.4, "La": 13.6, "O": 60.0}, "method": "One cell of this glass, which learned potentials quenched from the melt and DFT then relaxed. One cell's values scatter about the glass's. Springs kept the hot anions from pairing. So fast a quench leaves more disorder than a real glass has, and the composition may really crystallise or unmix. VASP then calculated the cells in r²SCAN+rVV10 at one k-point, without spin. A cell counts as relaxed if no force is over 0.15 eV/Å. A learned potential proposes how the ions follow a strain or a field, and directions in which it slides are pinned. That can leave one cell's modulus a fifth too high. The moduli are Voigt's averages, an upper bound. Neighbours are counted within 1.32 times the cation's usual distance to its three nearest anions, and their means are over the cations. The mean bond length averages each kind of bond's median. The formation energy is from the elements' crystals and molecules, whose runs had their own cutoff and k-meshes, with no correction. The electrons' responses are plain r²SCAN's. The spectrum is of independent electrons on a finer mesh, with the empty bands raised by HSE06's shift. Tauc's line is fitted where α is 30,000 to 200,000 per cm, and no gap is given where it ends well below the cells' lowest transitions. The index is at 633 nm, from ε∞ in a finite field, with that spectrum's dispersion.", "check_against_measurements": {"summary": "Against measurements on dense films and bulk glasses of oxides and oxynitrides, this method's mean error, and its root-mean-square error in a change, were: density 1% low and 5% (45 cases); Young's modulus 18% low and 21% (29 cases); index 1% high and 3% (34 cases); dielectric constant κ 3% low and 37% (76 cases); Tauc gap 13% low and 23% (31 cases, and 1 with no value). Over amorphous materials of all sorts, they were 1% high and 2% for 50 bond lengths, and 1% high and 13% for 53 coordination numbers. No formation energy or thermal conductivity was compared.", "properties": {"density": {"bar": "met", "least_change_taken_as_resolved": "12%"}, "Young's modulus": {"bar": "missed, with an error in a change of 21% (23% among films), against a bar of 11% and 64% for predicting no change", "least_change_taken_as_resolved": "26%"}, "refractive index": {"bar": "missed, with an error in a change of 4.1% among films, against a bar of 3.5% and 19% for predicting no change", "least_change_taken_as_resolved": "7%"}, "dielectric constant κ": {"bar": "missed, with an error in a change of 37% (45% among films), against a bar of 15% and 90% for predicting no change", "least_change_taken_as_resolved": "57%"}, "Tauc gap": {"bar": "missed, with an error in a change of 23%, against a bar of 9% and 39% for predicting no change", "least_change_taken_as_resolved": "26%"}, "mean bond length": {"bar": "missed, with an error in a change of 2.7% among films, against a bar of 2% and 22% for predicting no change", "least_change_taken_as_resolved": "4%"}, "mean coordination number": {"bar": "missed, with an error in a change of 13% (15% among films), against a bar of 10% and 69% for predicting no change", "least_change_taken_as_resolved": "17%"}}}, "atoms_in_the_cell": {"Al": 26, "La": 14, "O": 60}, "density_g_per_cm3": 4.6, "youngs_modulus_gpa": 107.243, "mean_coordination": 5.35, "mean_bond_length_angstrom": 2.138, "formation_energy_ev_per_atom": -3.425, "bulk_modulus_gpa": 87.613, "shear_modulus_gpa": 41.375, "failures": [], "structure_from_the_learned_potential": {"cubic_cell_side_angstrom": 10.903, "positions_angstrom": {"Al": [[0.159, 0.658, 10.015], [7.972, 0.561, 9.686], [5.545, 0.992, 8.058], [4.386, 10.441, 10.429], [0.479, 8.513, 10.759], [10.633, 7.8, 5.318], [5.632, 2.071, 0.258], [3.739, 1.951, 6.117], [6.356, 3.962, 9.309], [4.946, 4.972, 6.754], [6.237, 6.085, 3.131], [2.796, 8.053, 9.856], [8.036, 8.429, 4.337], [4.931, 6.745, 8.943], [0.956, 7.304, 7.545], [6.766, 9.066, 8.709], [8.432, 2.182, 2.872], [0.838, 1.42, 7.047], [7.556, 4.445, 1.103], [4.47, 7.594, 1.183], [5.537, 10.37, 5.176], [0.122, 2.186, 4.504], [5.554, 2.88, 3.513], [0.943, 2.83, 1.621], [5.312, 7.43, 5.809], [0.476, 4.299, 6.631]], "La": [[2.926, 3.272, 9.175], [2.904, 9.948, 7.473], [8.024, 2.721, 6.255], [8.089, 7.578, 0.468], [3.17, 0.95, 2.484], [3.028, 4.637, 4.153], [9.997, 3.791, 10.121], [2.761, 8.39, 4.089], [9.282, 10.06, 7.056], [9.872, 5.21, 3.664], [1.674, 5.862, 1.062], [8.172, 6.216, 7.176], [10.46, 9.999, 2.568], [6.638, 10.499, 2.27]], "O": [[5.402, 10.261, 8.891], [7.769, 5.364, 2.604], [3.705, 3.671, 6.644], [3.962, 6.818, 10.557], [10.146, 7.645, 7.125], [4.939, 4.918, 8.719], [7.417, 0.841, 7.964], [1.365, 4.69, 10.077], [4.119, 6.161, 5.511], [4.816, 9.354, 0.86], [3.678, 1.309, 7.945], [7.067, 2.221, 4.034], [0.964, 3.674, 5.016], [6.437, 7.31, 4.438], [0.818, 2.997, 7.811], [5.438, 1.94, 2.036], [6.822, 0.756, 0.079], [2.521, 3.515, 1.997], [3.498, 6.849, 2.513], [7.159, 9.959, 4.734], [0.668, 0.22, 8.323], [7.913, 4.066, 8.545], [4.605, 9.026, 5.887], [4.657, 10.461, 3.661], [3.563, 7.701, 8.272], [9.786, 9.306, 4.861], [8.964, 6.97, 4.932], [8.283, 8.676, 2.583], [2.917, 9.832, 9.758], [1.814, 10.017, 3.026], [7.467, 8.687, 7.153], [10.373, 1.287, 5.934], [0.91, 1.976, 0.047], [9.658, 4.545, 6.331], [2.153, 1.09, 5.91], [10.848, 10.137, 0.087], [6.037, 7.007, 1.647], [4.051, 1.185, 0.049], [5.798, 6.605, 7.257], [1.386, 8.452, 6.193], [1.317, 5.692, 7.134], [9.492, 1.408, 9.692], [6.48, 4.315, 6.171], [6.378, 7.591, 9.56], [1.074, 7.97, 9.16], [5.305, 4.608, 3.346], [6.136, 3.862, 0.189], [2.03, 8.143, 0.588], [9.491, 2.92, 4.05], [10.397, 7.405, 0.735], [5.632, 2.368, 9.204], [0.707, 1.634, 2.935], [10.849, 4.275, 1.613], [8.407, 5.393, 10.809], [0.677, 6.939, 4.04], [8.447, 2.995, 1.345], [8.764, 0.533, 2.514], [8.187, 9.69, 9.583], [4.046, 2.402, 4.348], [5.317, 0.883, 6.227]]}}, "structure_relaxed_by_dft": {"cubic_cell_side_angstrom": 10.919, "positions_angstrom": {"Al": [[0.17, 0.673, 10.032], [7.997, 0.562, 9.696], [5.558, 0.995, 8.069], [4.402, 10.447, 10.444], [0.482, 8.546, 10.784], [10.653, 7.789, 5.336], [5.642, 2.069, 0.254], [3.746, 1.953, 6.126], [6.362, 3.968, 9.322], [4.957, 4.989, 6.758], [6.245, 6.089, 3.142], [2.791, 8.055, 9.868], [8.045, 8.443, 4.338], [4.928, 6.755, 8.955], [0.978, 7.309, 7.565], [6.778, 9.075, 8.723], [8.446, 2.19, 2.875], [0.837, 1.412, 7.055], [7.562, 4.458, 1.098], [4.476, 7.6, 1.182], [5.55, 10.394, 5.188], [0.121, 2.185, 4.505], [5.56, 2.874, 3.514], [0.944, 2.849, 1.624], [5.328, 7.458, 5.823], [0.483, 4.3, 6.638]], "La": [[2.932, 3.289, 9.162], [2.912, 9.967, 7.487], [8.028, 2.725, 6.261], [8.086, 7.585, 0.479], [3.167, 0.948, 2.492], [3.039, 4.646, 4.168], [10.008, 3.786, 10.136], [2.764, 8.396, 4.105], [9.288, 10.057, 7.038], [9.885, 5.217, 3.662], [1.652, 5.887, 1.064], [8.168, 6.199, 7.168], [10.469, 10.004, 2.562], [6.648, 10.528, 2.276]], "O": [[5.42, 10.278, 8.901], [7.783, 5.382, 2.602], [3.729, 3.68, 6.644], [3.968, 6.829, 10.569], [10.168, 7.628, 7.141], [4.944, 4.925, 8.729], [7.439, 0.847, 7.965], [1.367, 4.7, 10.098], [4.136, 6.184, 5.51], [4.837, 9.355, 0.856], [3.69, 1.315, 7.955], [7.078, 2.221, 4.037], [0.963, 3.673, 5.021], [6.45, 7.321, 4.45], [0.824, 2.994, 7.814], [5.45, 1.94, 2.034], [6.837, 0.755, 0.068], [2.508, 3.554, 2.027], [3.499, 6.861, 2.518], [7.176, 9.973, 4.754], [0.666, 0.221, 8.341], [7.925, 4.07, 8.559], [4.61, 9.05, 5.895], [4.674, 10.493, 3.667], [3.539, 7.69, 8.276], [9.807, 9.296, 4.855], [8.975, 6.979, 4.931], [8.263, 8.698, 2.579], [2.938, 9.831, 9.764], [1.807, 10.027, 3.053], [7.464, 8.693, 7.158], [10.387, 1.285, 5.938], [0.921, 1.998, 0.045], [9.675, 4.536, 6.353], [2.161, 1.087, 5.925], [10.894, 10.179, 0.102], [6.039, 7.004, 1.653], [4.064, 1.174, 0.057], [5.788, 6.624, 7.275], [1.382, 8.465, 6.211], [1.326, 5.693, 7.138], [9.515, 1.419, 9.715], [6.505, 4.349, 6.181], [6.381, 7.602, 9.572], [1.06, 7.97, 9.188], [5.328, 4.604, 3.363], [6.145, 3.864, 0.188], [2.036, 8.156, 0.587], [9.506, 2.922, 4.055], [10.399, 7.481, 0.79], [5.642, 2.371, 9.216], [0.708, 1.642, 2.93], [10.855, 4.292, 1.623], [8.42, 5.412, 10.822], [0.691, 6.924, 4.058], [8.45, 3.007, 1.349], [8.777, 0.538, 2.525], [8.208, 9.703, 9.585], [4.052, 2.399, 4.353], [5.329, 0.894, 6.235]]}}, "run_times": ["melt and quench on the learned potential PET-MAD-S 1.6 (with VASP's single points, to correct its pressure), 6 runs (100 atoms): 3,684 to 6,560 s each on 4 vCPUs (AMD EPYC, Intel Xeon).", "r²SCAN+rVV10 relaxation in VASP, 6 runs (100 atoms): 450 to 1,632 s each on 16 vCPUs (AMD EPYC).", "r²SCAN response to a field in VASP, 4 runs (100 atoms): 1,449 to 2,441 s each on 16 vCPUs (AMD EPYC).", "r²SCAN+rVV10 force constants in VASP, 4 runs (100 atoms): 585 to 1,030 s each on 16 vCPUs (AMD EPYC).", "r²SCAN+rVV10 elastic constants in VASP, 6 runs (100 atoms): 993 to 2,954 s each on 16 vCPUs (AMD EPYC, Intel Xeon).", "HSE06 levels in VASP, 4 runs (100 atoms): 184 to 316 s each on 16 vCPUs (AMD EPYC).", "r²SCAN optical spectrum in VASP, 4 runs (100 atoms): 812 to 1,065 s each on 16 vCPUs (AMD EPYC, Intel Xeon)."]}